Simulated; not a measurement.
{"formula": "Ti2CoRh", "space_group": "Fm-3m", "property": "optical response and colour of a metal", "method": {"name": "r²SCAN", "program": "dft", "known_error": "In our tests on 21 metals, its reflectance near 633 nm missed the measured one by 4 percentage points in the median, but by 19 to 28 in copper, TiN and AuAl₂, and in an earlier test by 38 in VN."}, "notes": ["The spectrum is that of independent particles, without local fields or spin–orbit coupling. The free electrons' damping isn't calculated, but taken as 0.1 eV. The transitions between bands are smeared by 0.1 eV, and their lifetimes, which would smooth peaks and dips, are left out.", "A reflectance is a flat surface's at normal incidence, and the colour is that of its mirror reflection in daylight. They and ε are means over polarisations. The film is free-standing and has that mean ε, and the sunlight is AM1.5G. The sphere is far smaller than the wavelength, and a value for a range is a mean over photon energy. The dip is the lowest clear local minimum from 390 to 750 nm, and its place is only rough.", "These are the figures of the magnetic order that is given, and can change much with that order. The plasma energy and colour can be far off if the moments are false.", "The lowest plasmon is taken as the first energy at which ε₁ rises through zero with an ε₂ under 2, or under 5 if that zero is sharp. The strongest peak of energy loss can lie far higher. Over 8 eV ε₁ often grazes zero, so the plasmon can be many eV wide, and another zero could have counted. Its energy hasn't been tested against measurement.", "The remaining notes are on the crystal's structure and ground state.", "r²SCAN puts the magnetic metals Cr, Fe and Co too low in energy beside many of their compounds, so one that has been made can seem unstable, most of all where that element is among its competing phases.", "r²SCAN can give a metal moments that are too large, or that the real one lacks, and can choose the wrong order."], "values": {"unscreened_plasma_energy_of_free_electrons_eV": 4.16, "lowest_plasmon_eV": 12.61, "interband_onset_eV": null, "reflectance_percent": {"450 nm": 53, "550 nm": 49, "633 nm": 49, "650 nm": 48}, "permittivity_at_633_nm": {"ε1": 14, "ε2": 21}, "dip_in_reflectance": {"wavelength_nm": 730, "reflectance_percent": 44}, "interband_ε2": {"0.5 eV": 66, "0.75 eV": 41, "1 eV": 25, "1.25 eV": 20, "1.5 eV": 16, "2 eV": 22, "3 eV": 24, "5 eV": 12}, "colour_CIELAB": {"L*": 76, "a*": 2, "b*": -3, "C*": 4}, "sunlight_absorbed_by_an_opaque_piece_percent": 46, "daylight_through_a_10_nm_film_percent": 20, "absorption_of_a_small_sphere_in_water_um2_per_um3": {"400 to 700 nm": 8.9, "700 to 1350 nm": 6.3}, "mean_interband_ε2_from_800_to_2500_nm": 32}, "structure": {"cell": {"a": 6.095}, "sites": [["Ti", "8c", 0.25, 0.25, 0.25], ["Co", "4a", 0, 0, 0], ["Rh", "4b", 0.5, 0.5, 0.5]], "relaxed_in": "r²SCAN", "starting_structure": "a calculated one from the Alexandria database"}, "ground_state": {"method": "r²SCAN", "program": "dft", "energy_above_hull_meV_per_atom": 23, "magnetic_order": "ferromagnetic"}, "notes_on_the_results": {"notes": ["The mean ε₁ first rises through zero at 1.28 eV, but with an ε₂ of 20 that is too damped to count as a plasmon. The lowest zero that is sharp, or has little loss, is the plasmon at 12.61 eV.", "Up to 8 eV, the mean ε₂ of the transitions between bands has a local peak of 24 at 2.8 eV. It is already over 1 at 0.3 eV, the lowest energy that is looked at, so no onset is given. A clear window, in which it stays under 1 just above the plasmon, is looked for only where the plasmon lies under 5 eV.", "Between 0.5 and 5 eV, a small sphere of it in water absorbs with its most prominent peak at 1.52 eV, where its cross-section for each volume is 8.0 μm² per μm³ and ε is 4.5 + 16i. By 5 eV that cross-section has risen further, to 43. The sphere's plasmon needs ε₁ near −3.5 and a small ε₂."]}, "run_times": {"this_property": ["r²SCAN single point with independent-particle optics (4 atoms, 16×16×16 k-mesh, 70 bands, k·p interpolation between the k-points, spin-polarised): 66 s on 4 vCPUs (AMD EPYC)."]}}